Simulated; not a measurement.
{"formula": "YCo5P2", "space_group": "Immm", "property": "altermagnetism and spin splitting", "method": {"name": "r²SCAN", "program": "dft", "known_error": "Its classing of a given order agreed with a second analysis for all 137 antiferromagnets in our tests, so it is as sure as the calculated order and structure."}, "notes": ["The remaining notes are on the crystal's structure and ground state.", "r²SCAN puts the magnetic metals Cr, Fe and Co too low in energy beside many of their compounds, so one that has been made can seem unstable, most of all where that element is among its competing phases.", "r²SCAN can give a metal moments that are too large, or that the real one lacks, and can choose the wrong order."], "values": {"is_altermagnet": false, "largest_spin_moment_within_a_sphere_μB": 1.02}, "structure": {"cell": {"a": 3.626, "b": 6.342, "c": 8.689}, "sites": [["Y", "2a", 0, 0, 0], ["Co", "2d", 0.5, 0, 0.5], ["Co", "8l", 0, 0.1888, 0.3521], ["P", "4j", 0.5, 0, 0.2553]], "relaxed_in": "r²SCAN", "starting_structure": "a calculated one from the Alexandria database"}, "ground_state": {"method": "r²SCAN", "program": "dft", "energy_above_hull_meV_per_atom": 134, "magnetic_order": "antiferromagnetic"}, "notes_on_the_results": {"notes": ["In the calculated order, spins are parallel out to 2.57 Å, and opposed in half of the Co2–Co2 pairs at 2.65 Å and in none at 3.51 Å. An element's sites are numbered as they come in the structure. The real crystal's pattern can be another.", "It isn't an altermagnet, since a translation takes one spin's atoms to the other's, which makes the two spins' bands the same at every k-point. None of the orders that were searched is one."]}}